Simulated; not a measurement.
{"material": "amorphous Ba₀.₈Ti₀.₂O₁.₂ on 4H-SiC", "family": "amorphous insulators on GaN and silicon carbide", "design": {"channel": "4H-SiC", "host": "Ba", "guest": "Ti", "share": 0.2, "nitrogen": 0}, "what": "one periodic stack of amorphous Ba₀.₈Ti₀.₂O₁.₂ and 4H-SiC(0001), with two interfaces", "formula": "Ba32Ti8C120H24O60Si120", "method": "Quenched from the melt with the learned potential PET-MAD, and partly relaxed in r²SCAN with the channel's inner planes held. The barriers use this stack's line-up, HSE06 edges for the channel, and dielectric-dependent PBE0 edges for the vibrating glass. The channel is two mirrored halves, whose backs are capped with hydrogen and face each other across a gap.", "check_against_measurements": {"summary": "Barriers for holes were compared with 18 photoemission values from three groups, mostly of simple oxides on GaN. A change of insulator within one group's values was 0.63 eV off, against 1.03 eV for predicting no change, but among the metal oxides alone it was hardly better than predicting no change. Barriers for electrons failed the same check (1.6 eV off, no better than no change), and oxynitrides, the interface's own dipole and the other properties are unchecked.", "properties": {"barrier for holes": {"bar": "missed, with an error in a change of 0.63 eV, where 0.5 was allowed and predicting no change gives 1.03", "least_change_taken_as_resolved": "0.65 eV"}}, "failed": {"barrier for electrons": "an error in a change of 1.63 eV, against a bar of 0.50 and 1.60 for predicting no change"}}, "known_limit": "Against 12 measured cases on GaN and SiC, ten of this method's conduction edges were within about 0.8 eV, as often high as low. MgO's was about 3 eV too low, and that of an oxide of Al and Ti 1.5 eV too high. So a change in the barrier for electrons between insulators was no better than predicting none.", "caveats": ["By our own rule, a cell is partly crystallised if its cations' strongest Bragg peak is over half a perfect crystal's. Glassy ones have 0.15 to 0.4 of it, and some lie between.", "The hybrid's gaps of these glasses can miss those of real films by about 2 eV either way. Silica's is 9.9 eV against a measured 8.9 (Afanas'ev and Stesmans, 2000), and MgO's barriers on GaN are 2.3 eV for holes and 0.1 for electrons, against a measured 1.2 and 2.8 (Supardan and colleagues, 2019)."], "quench_ps": 13.8, "partly_crystallised": false, "strongest_bragg_peak_of_the_cations": 0.339, "barriers_ev": {"electrons": 1.175, "holes": 0.33}, "r2scan_gap_at_one_k_point_ev": 0.543, "largest_force_left_ev_angstrom": 0.13, "structure_from_learned_potential": {"lattice_angstrom": [[9.228, 5.328, 0.0], [-9.228, 5.328, 0.0], [0.0, 0.0, 52.986]], "sites_fractional": [["Si", 0.9986, 0.5022, 0.5206], ["Si", 0.1675, 0.8341, 0.5103], ["Si", 0.9976, 0.0025, 0.5182], ["Si", 0.162, 0.3309, 0.5195], ["Si", 0.3393, 0.662, 0.5193], ["Si", 0.3298, 0.1683, 0.5197], ["Si", 0.5043, 0.5014, 0.5184], ["Si", 0.6672, 0.8327, 0.5059], ["Si", 0.4984, 0.9971, 0.5188], ["Si", 0.6695, 0.336, 0.5185], ["Si", 0.8361, 0.6722, 0.5187], ["Si", 0.8236, 0.161, 0.5179], ["C", 0.1702, 0.6661, 0.507], ["C", 0.3346, 0.0025, 0.5061], ["C", 0.1646, 0.1665, 0.5062], ["C", 0.3332, 0.4967, 0.5062], ["C", 0.4985, 0.832, 0.5051], ["C", 0.4993, 0.3323, 0.5065], ["C", 0.669, 0.6662, 0.5044], ["C", 0.8339, 0.0014, 0.5039], ["C", 0.6613, 0.1646, 0.5056], ["C", 0.8358, 0.505, 0.5064], ["C", 0.0011, 0.8364, 0.5054], ["C", 0.995, 0.3325, 0.5072], ["Si", 0.1666, 0.6648, 0.4699], ["Si", 0.3346, 0.0022, 0.4696], ["Si", 0.167, 0.1675, 0.4705], ["Si", 0.3327, 0.4984, 0.4705], ["Si", 0.4983, 0.8331, 0.4689], ["Si", 0.4991, 0.3328, 0.4706], ["Si", 0.6667, 0.6644, 0.4687], ["Si", 0.8352, 0.0023, 0.4685], ["Si", 0.6658, 0.167, 0.4702], ["Si", 0.8339, 0.5004, 0.4706], ["Si", 0.9999, 0.8338, 0.4693], ["Si", 0.9986, 0.3336, 0.4709], ["C", 0.1667, 0.5, 0.4579], ["C", 0.3333, 0.8333, 0.4579], ["C", 0.1667, 1.0, 0.4579], ["C", 0.3333, 0.3333, 0.4579], ["C", 0.5, 0.6667, 0.4579], ["C", 0.5, 0.1667, 0.4579], ["C", 0.6667, 0.5, 0.4579], ["C", 0.8333, 0.8333, 0.4579], ["C", 0.6667, 1.0, 0.4579], ["C", 0.8333, 0.3333, 0.4579], ["C", 0.0, 0.6667, 0.4579], ["C", 0.0, 0.1667, 0.4579], ["Si", 0.1667, 0.5, 0.4222], ["Si", 0.3333, 0.8333, 0.4222], ["Si", 0.1667, 1.0, 0.4222], ["Si", 0.3333, 0.3333, 0.4222], ["Si", 0.5, 0.6667, 0.4222], ["Si", 0.5, 0.1667, 0.4222], ["Si", 0.6667, 0.5, 0.4222], ["Si", 0.8333, 0.8333, 0.4222], ["Si", 0.6667, 1.0, 0.4222], ["Si", 0.8333, 0.3333, 0.4222], ["Si", 0.0, 0.6667, 0.4222], ["Si", 0.0, 0.1667, 0.4222], ["C", 0.1667, 0.6667, 0.4103], ["C", 0.3333, 0.0, 0.4103], ["C", 0.1667, 0.1667, 0.4103], ["C", 0.3333, 0.5, 0.4103], ["C", 0.5, 0.8333, 0.4103], ["C", 0.5, 0.3333, 0.4103], ["C", 0.6667, 0.6667, 0.4103], ["C", 0.8333, 0.0, 0.4103], ["C", 0.6667, 0.1667, 0.4103], ["C", 0.8333, 0.5, 0.4103], ["C", 0.0, 0.8333, 0.4103], ["C", 0.0, 0.3333, 0.4103], ["Si", 0.1667, 0.6667, 0.3746], ["Si", 0.3333, 0.0, 0.3746], ["Si", 0.1667, 0.1667, 0.3746], ["Si", 0.3333, 0.5, 0.3746], ["Si", 0.5, 0.8333, 0.3746], ["Si", 0.5, 0.3333, 0.3746], ["Si", 0.6667, 0.6667, 0.3746], ["Si", 0.8333, 0.0, 0.3746], ["Si", 0.6667, 0.1667, 0.3746], ["Si", 0.8333, 0.5, 0.3746], ["Si", 0.0, 0.8333, 0.3746], ["Si", 0.0, 0.3333, 0.3746], ["C", 1.0, 0.5, 0.3629], ["C", 0.1667, 0.8333, 0.3629], ["C", 0.0, 0.0, 0.3629], ["C", 0.1667, 0.3333, 0.3629], ["C", 0.3333, 0.6667, 0.3629], ["C", 0.3333, 0.1667, 0.3629], ["C", 0.5, 0.5, 0.3629], ["C", 0.6667, 0.8333, 0.3629], ["C", 0.5, 1.0, 0.3629], ["C", 0.6667, 0.3333, 0.3629], ["C", 0.8333, 0.6667, 0.3629], ["C", 0.8333, 0.1667, 0.3629], ["Si", 1.0, 0.5, 0.3271], ["Si", 0.1667, 0.8333, 0.3271], ["Si", 0.0, 0.0, 0.3271], ["Si", 0.1667, 0.3333, 0.3271], ["Si", 0.3333, 0.6667, 0.3271], ["Si", 0.3333, 0.1667, 0.3271], ["Si", 0.5, 0.5, 0.3271], ["Si", 0.6667, 0.8333, 0.3271], ["Si", 0.5, 1.0, 0.3271], ["Si", 0.6667, 0.3333, 0.3271], ["Si", 0.8333, 0.6667, 0.3271], ["Si", 0.8333, 0.1667, 0.3271], ["C", 0.1667, 0.6667, 0.3152], ["C", 0.3333, 0.0, 0.3152], ["C", 0.1667, 0.1667, 0.3152], ["C", 0.3333, 0.5, 0.3152], ["C", 0.5, 0.8333, 0.3152], ["C", 0.5, 0.3333, 0.3152], ["C", 0.6667, 0.6667, 0.3152], ["C", 0.8333, 0.0, 0.3152], ["C", 0.6667, 0.1667, 0.3152], ["C", 0.8333, 0.5, 0.3152], ["C", 0.0, 0.8333, 0.3152], ["C", 0.0, 0.3333, 0.3152], ["H", 0.1667, 0.6667, 0.295], ["H", 0.3333, 0.0, 0.295], ["H", 0.1667, 0.1667, 0.295], ["H", 0.3333, 0.5, 0.295], ["H", 0.5, 0.8333, 0.295], ["H", 0.5, 0.3333, 0.295], ["H", 0.6667, 0.6667, 0.295], ["H", 0.8333, 0.0, 0.295], ["H", 0.6667, 0.1667, 0.295], ["H", 0.8333, 0.5, 0.295], ["H", 0.0, 0.8333, 0.295], ["H", 0.0, 0.3333, 0.295], ["Si", 0.0002, 0.5053, 0.0083], ["Si", 0.1664, 0.8368, 0.9985], ["Si", 0.0023, 0.0032, 0.0093], ["Si", 0.161, 0.3279, 0.9984], ["Si", 0.3306, 0.6655, 0.9974], ["Si", 0.3353, 0.1656, 0.9984], ["Si", 0.4985, 0.5007, 0.9967], ["Si", 0.6658, 0.8346, 0.9972], ["Si", 0.4996, 0.0009, 0.9986], ["Si", 0.6743, 0.3381, 0.9982], ["Si", 0.8295, 0.6742, 0.9977], ["Si", 0.8302, 0.1685, 0.0062], ["C", 0.1682, 0.6712, 0.012], ["C", 0.3322, 0.9992, 0.0116], ["C", 0.1696, 0.1696, 0.0127], ["C", 0.3284, 0.4969, 0.0102], ["C", 0.4991, 0.8328, 0.0105], ["C", 0.5033, 0.3345, 0.0101], ["C", 0.6644, 0.6687, 0.0108], ["C", 0.8332, 0.0027, 0.0121], ["C", 0.6656, 0.1687, 0.0122], ["C", 0.834, 0.5077, 0.0119], ["C", 0.9986, 0.8341, 0.0119], ["C", 0.9987, 0.3352, 0.0124], ["Si", 0.1687, 0.6689, 0.048], ["Si", 0.3333, 0.9998, 0.0469], ["Si", 0.1694, 0.1685, 0.0483], ["Si", 0.3336, 0.5, 0.0462], ["Si", 0.4992, 0.8318, 0.0464], ["Si", 0.5007, 0.3337, 0.0462], ["Si", 0.665, 0.6663, 0.0464], ["Si", 0.8317, 0.9995, 0.0488], ["Si", 0.6654, 0.1668, 0.048], ["Si", 0.8319, 0.5016, 0.048], ["Si", 0.9999, 0.8325, 0.0481], ["Si", 0.0004, 0.3337, 0.0488], ["C", 0.1667, 0.5, 0.0593], ["C", 0.3333, 0.8333, 0.0593], ["C", 0.1667, 1.0, 0.0593], ["C", 0.3333, 0.3333, 0.0593], ["C", 0.5, 0.6667, 0.0593], ["C", 0.5, 0.1667, 0.0593], ["C", 0.6667, 0.5, 0.0593], ["C", 0.8333, 0.8333, 0.0593], ["C", 0.6667, 1.0, 0.0593], ["C", 0.8333, 0.3333, 0.0593], ["C", 0.0, 0.6667, 0.0593], ["C", 0.0, 0.1667, 0.0593], ["Si", 0.1667, 0.5, 0.095], ["Si", 0.3333, 0.8333, 0.095], ["Si", 0.1667, 1.0, 0.095], ["Si", 0.3333, 0.3333, 0.095], ["Si", 0.5, 0.6667, 0.095], ["Si", 0.5, 0.1667, 0.095], ["Si", 0.6667, 0.5, 0.095], ["Si", 0.8333, 0.8333, 0.095], ["Si", 0.6667, 1.0, 0.095], ["Si", 0.8333, 0.3333, 0.095], ["Si", 0.0, 0.6667, 0.095], ["Si", 0.0, 0.1667, 0.095], ["C", 0.1667, 0.6667, 0.1069], ["C", 0.3333, 0.0, 0.1069], ["C", 0.1667, 0.1667, 0.1069], ["C", 0.3333, 0.5, 0.1069], ["C", 0.5, 0.8333, 0.1069], ["C", 0.5, 0.3333, 0.1069], ["C", 0.6667, 0.6667, 0.1069], ["C", 0.8333, 0.0, 0.1069], ["C", 0.6667, 0.1667, 0.1069], ["C", 0.8333, 0.5, 0.1069], ["C", 0.0, 0.8333, 0.1069], ["C", 0.0, 0.3333, 0.1069], ["Si", 0.1667, 0.6667, 0.1426], ["Si", 0.3333, 0.0, 0.1426], ["Si", 0.1667, 0.1667, 0.1426], ["Si", 0.3333, 0.5, 0.1426], ["Si", 0.5, 0.8333, 0.1426], ["Si", 0.5, 0.3333, 0.1426], ["Si", 0.6667, 0.6667, 0.1426], ["Si", 0.8333, 0.0, 0.1426], ["Si", 0.6667, 0.1667, 0.1426], ["Si", 0.8333, 0.5, 0.1426], ["Si", 0.0, 0.8333, 0.1426], ["Si", 0.0, 0.3333, 0.1426], ["C", 1.0, 0.5, 0.1543], ["C", 0.1667, 0.8333, 0.1543], ["C", 0.0, 0.0, 0.1543], ["C", 0.1667, 0.3333, 0.1543], ["C", 0.3333, 0.6667, 0.1543], ["C", 0.3333, 0.1667, 0.1543], ["C", 0.5, 0.5, 0.1543], ["C", 0.6667, 0.8333, 0.1543], ["C", 0.5, 1.0, 0.1543], ["C", 0.6667, 0.3333, 0.1543], ["C", 0.8333, 0.6667, 0.1543], ["C", 0.8333, 0.1667, 0.1543], ["Si", 1.0, 0.5, 0.1901], ["Si", 0.1667, 0.8333, 0.1901], ["Si", 0.0, 0.0, 0.1901], ["Si", 0.1667, 0.3333, 0.1901], ["Si", 0.3333, 0.6667, 0.1901], ["Si", 0.3333, 0.1667, 0.1901], ["Si", 0.5, 0.5, 0.1901], ["Si", 0.6667, 0.8333, 0.1901], ["Si", 0.5, 1.0, 0.1901], ["Si", 0.6667, 0.3333, 0.1901], ["Si", 0.8333, 0.6667, 0.1901], ["Si", 0.8333, 0.1667, 0.1901], ["C", 0.1667, 0.6667, 0.202], ["C", 0.3333, 0.0, 0.202], ["C", 0.1667, 0.1667, 0.202], ["C", 0.3333, 0.5, 0.202], ["C", 0.5, 0.8333, 0.202], ["C", 0.5, 0.3333, 0.202], ["C", 0.6667, 0.6667, 0.202], ["C", 0.8333, 0.0, 0.202], ["C", 0.6667, 0.1667, 0.202], ["C", 0.8333, 0.5, 0.202], ["C", 0.0, 0.8333, 0.202], ["C", 0.0, 0.3333, 0.202], ["H", 0.1667, 0.6667, 0.2222], ["H", 0.3333, 0.0, 0.2222], ["H", 0.1667, 0.1667, 0.2222], ["H", 0.3333, 0.5, 0.2222], ["H", 0.5, 0.8333, 0.2222], ["H", 0.5, 0.3333, 0.2222], ["H", 0.6667, 0.6667, 0.2222], ["H", 0.8333, 0.0, 0.2222], ["H", 0.6667, 0.1667, 0.2222], ["H", 0.8333, 0.5, 0.2222], ["H", 0.0, 0.8333, 0.2222], ["H", 0.0, 0.3333, 0.2222], ["Ti", 0.4692, 0.1635, 0.6977], ["O", 0.0284, 0.622, 0.615], ["O", 0.659, 0.2321, 0.8977], ["Ba", 0.9572, 0.5587, 0.9474], ["Ba", 0.8028, 0.5402, 0.583], ["Ba", 0.6724, 0.8541, 0.5641], ["Ti", 0.4215, 0.3082, 0.7484], ["O", 0.9708, 0.9953, 0.5478], ["O", 0.5355, 0.3298, 0.8368], ["O", 0.1128, 0.2502, 0.902], ["O", 0.0863, 0.5893, 0.9067], ["O", 0.2853, 0.123, 0.7571], ["O", 0.1865, 0.6124, 0.7258], ["O", 0.9722, 0.9333, 0.9005], ["O", 0.824, 0.0685, 0.658], ["O", 0.2761, 0.0916, 0.9111], ["Ba", 0.3606, 0.4521, 0.5798], ["Ba", 0.5231, 0.2948, 0.9336], ["O", 0.7189, 0.3539, 0.9692], ["O", 0.3048, 0.6627, 0.9676], ["O", 0.9112, 0.7976, 0.7613], ["Ba", 0.7847, 0.5361, 0.7398], ["O", 0.8419, 0.6871, 0.9676], ["Ba", 0.8037, 0.167, 0.7022], ["O", 0.3574, 0.4674, 0.6585], ["Ba", 0.9856, 0.7956, 0.859], ["Ba", 0.1104, 0.0133, 0.5845], ["O", 0.2842, 0.0876, 0.6867], ["Ba", 0.2417, 0.7455, 0.582], ["O", 0.6841, 0.3413, 0.5486], ["Ba", 0.5718, 0.6723, 0.6379], ["O", 0.321, 0.1563, 0.5503], ["Ti", 0.1379, 0.1034, 0.8917], ["O", 0.4965, 0.5045, 0.9667], ["Ba", 0.1843, 0.6493, 0.8201], ["Ba", 0.9119, 0.3426, 0.8806], ["O", 0.1297, 0.6078, 0.6711], ["O", 0.8839, 0.4344, 0.7055], ["Ba", 0.2747, 0.4615, 0.9337], ["O", 0.698, 0.8637, 0.968], ["O", 0.4042, 0.726, 0.9047], ["Ba", 0.2635, 0.4349, 0.7031], ["O", 0.481, 0.9699, 0.5489], ["Ba", 0.5061, 0.5988, 0.7881], ["Ba", 0.5902, 0.0436, 0.6354], ["Ba", 0.7894, 0.4542, 0.6464], ["O", 0.0183, 0.7476, 0.7049], ["O", 0.7425, 0.2731, 0.6136], ["Ba", 0.5204, 0.1642, 0.5794], ["O", 0.5367, 0.526, 0.5481], ["O", 0.3171, 0.005, 0.614], ["O", 0.3121, 0.1545, 0.9687], ["O", 0.0874, 0.8492, 0.8109], ["Ba", 0.4537, 0.1066, 0.869], ["O", 0.0334, 0.2198, 0.7223], ["O", 0.1474, 0.8262, 0.9684], ["O", 0.8416, 0.7028, 0.5483], ["O", 0.3525, 0.7202, 0.7828], ["Ba", 0.0617, 0.0199, 0.9481], ["O", 0.0749, 0.1928, 0.6168], ["Ti", 0.2441, 0.6734, 0.8849], ["O", 0.2646, 0.4018, 0.8043], ["Ba", 0.314, 0.8568, 0.7505], ["Ba", 0.3559, 0.8912, 0.9355], ["O", 0.5122, 0.0478, 0.7156], ["O", 0.5604, 0.3857, 0.7708], ["Ti", 0.7132, 0.5, 0.8361], ["Ba", 0.9373, 0.2846, 0.58], ["Ti", 0.944, 0.7255, 0.7898], ["O", 0.3616, 0.665, 0.5494], ["O", 0.9908, 0.5914, 0.7792], ["Ba", 0.3639, 0.2505, 0.643], ["Ba", 0.1321, 0.8373, 0.6502], ["O", 0.8775, 0.5031, 0.8467], ["Ti", 0.0576, 0.603, 0.7021], ["O", 0.7929, 0.1216, 0.5474], ["O", 0.1133, 0.2858, 0.9697], ["Ti", 0.9048, 0.0359, 0.6303], ["Ba", 0.6523, 0.7231, 0.9262], ["O", 0.5791, 0.2201, 0.6687], ["O", 0.1991, 0.1171, 0.8592], ["O", 0.7696, 0.6266, 0.8077], ["Ba", 0.1274, 0.4295, 0.7654], ["O", 0.5147, 0.0241, 0.9692], ["O", 0.0104, 0.5198, 0.551], ["Ba", 0.0673, 0.9996, 0.726], ["O", 0.1562, 0.3269, 0.5499], ["O", 0.2153, 0.5365, 0.8626], ["Ba", 0.2809, 0.1813, 0.8096], ["O", 0.3615, 0.4408, 0.7474], ["O", 0.2488, 0.8192, 0.8665], ["Ba", 0.4046, 0.4509, 0.8664], ["O", 0.9354, 0.8862, 0.6334], ["O", 0.7608, 0.9782, 0.6066], ["O", 0.6894, 0.6119, 0.858], ["O", 0.5136, 0.3299, 0.7171], ["O", 0.4891, 0.4805, 0.9104], ["Ba", 0.153, 0.4752, 0.6349], ["O", 0.589, 0.4723, 0.6191], ["O", 0.3797, 0.6612, 0.6092]]}, "structure_after_r2scan": {"lattice_angstrom": [[9.228, 5.328, 0.0], [-9.228, 5.328, 0.0], [0.0, 0.0, 52.986]], "sites_fractional": [["Si", 0.9977, 0.5006, 0.5199], ["Si", 0.1671, 0.833, 0.5104], ["Si", 0.9962, 0.9991, 0.5177], ["Si", 0.1621, 0.3287, 0.5199], ["Si", 0.3378, 0.6622, 0.5191], ["Si", 0.3288, 0.1664, 0.5186], ["Si", 0.5027, 0.4996, 0.5182], ["Si", 0.6667, 0.8314, 0.5073], ["Si", 0.4995, 0.9973, 0.5185], ["Si", 0.6681, 0.3338, 0.5183], ["Si", 0.8357, 0.6693, 0.5184], ["Si", 0.8254, 0.1621, 0.5182], ["C", 0.1693, 0.6654, 0.5065], ["C", 0.3345, 0.0009, 0.5056], ["C", 0.1632, 0.1649, 0.5059], ["C", 0.332, 0.4958, 0.5064], ["C", 0.4985, 0.8311, 0.505], ["C", 0.4988, 0.3314, 0.5061], ["C", 0.6683, 0.6652, 0.5044], ["C", 0.8327, 0.0002, 0.5041], ["C", 0.6626, 0.1645, 0.5055], ["C", 0.8342, 0.5022, 0.506], ["C", 0.0005, 0.8342, 0.505], ["C", 0.9966, 0.3319, 0.5071], ["Si", 0.1666, 0.6649, 0.4698], ["Si", 0.3344, 0.0017, 0.4695], ["Si", 0.1665, 0.1672, 0.4705], ["Si", 0.3324, 0.4981, 0.4707], ["Si", 0.4988, 0.833, 0.469], ["Si", 0.499, 0.3327, 0.4706], ["Si", 0.6666, 0.6645, 0.4688], ["Si", 0.8346, 0.0019, 0.4687], ["Si", 0.6661, 0.1668, 0.4703], ["Si", 0.8335, 0.4999, 0.4706], ["Si", 0.9999, 0.8335, 0.4692], ["Si", 0.9988, 0.3332, 0.471], ["C", 0.1667, 0.5, 0.4579], ["C", 0.3333, 0.8333, 0.4579], ["C", 0.1667, 1.0, 0.4579], ["C", 0.3333, 0.3333, 0.4579], ["C", 0.5, 0.6667, 0.4579], ["C", 0.5, 0.1667, 0.4579], ["C", 0.6667, 0.5, 0.4579], ["C", 0.8333, 0.8333, 0.4579], ["C", 0.6667, 1.0, 0.4579], ["C", 0.8333, 0.3333, 0.4579], ["C", 0.0, 0.6667, 0.4579], ["C", 0.0, 0.1667, 0.4579], ["Si", 0.1667, 0.5, 0.4222], ["Si", 0.3333, 0.8333, 0.4222], ["Si", 0.1667, 1.0, 0.4222], ["Si", 0.3333, 0.3333, 0.4222], ["Si", 0.5, 0.6667, 0.4222], ["Si", 0.5, 0.1667, 0.4222], ["Si", 0.6667, 0.5, 0.4222], ["Si", 0.8333, 0.8333, 0.4222], ["Si", 0.6667, 1.0, 0.4222], ["Si", 0.8333, 0.3333, 0.4222], ["Si", 0.0, 0.6667, 0.4222], ["Si", 0.0, 0.1667, 0.4222], ["C", 0.1667, 0.6667, 0.4103], ["C", 0.3333, 0.0, 0.4103], ["C", 0.1667, 0.1667, 0.4103], ["C", 0.3333, 0.5, 0.4103], ["C", 0.5, 0.8333, 0.4103], ["C", 0.5, 0.3333, 0.4103], ["C", 0.6667, 0.6667, 0.4103], ["C", 0.8333, 0.0, 0.4103], ["C", 0.6667, 0.1667, 0.4103], ["C", 0.8333, 0.5, 0.4103], ["C", 0.0, 0.8333, 0.4103], ["C", 0.0, 0.3333, 0.4103], ["Si", 0.1667, 0.6667, 0.3746], ["Si", 0.3333, 0.0, 0.3746], ["Si", 0.1667, 0.1667, 0.3746], ["Si", 0.3333, 0.5, 0.3746], ["Si", 0.5, 0.8333, 0.3746], ["Si", 0.5, 0.3333, 0.3746], ["Si", 0.6667, 0.6667, 0.3746], ["Si", 0.8333, 0.0, 0.3746], ["Si", 0.6667, 0.1667, 0.3746], ["Si", 0.8333, 0.5, 0.3746], ["Si", 0.0, 0.8333, 0.3746], ["Si", 0.0, 0.3333, 0.3746], ["C", 1.0, 0.5, 0.3629], ["C", 0.1667, 0.8333, 0.3629], ["C", 0.0, 0.0, 0.3629], ["C", 0.1667, 0.3333, 0.3629], ["C", 0.3333, 0.6667, 0.3629], ["C", 0.3333, 0.1667, 0.3629], ["C", 0.5, 0.5, 0.3629], ["C", 0.6667, 0.8333, 0.3629], ["C", 0.5, 1.0, 0.3629], ["C", 0.6667, 0.3333, 0.3629], ["C", 0.8333, 0.6667, 0.3629], ["C", 0.8333, 0.1667, 0.3629], ["Si", 1.0, 0.5, 0.3271], ["Si", 0.1667, 0.8333, 0.3271], ["Si", 0.0, 0.0, 0.3271], ["Si", 0.1667, 0.3333, 0.3271], ["Si", 0.3333, 0.6667, 0.3271], ["Si", 0.3333, 0.1667, 0.3271], ["Si", 0.5, 0.5, 0.3271], ["Si", 0.6667, 0.8333, 0.3271], ["Si", 0.5, 1.0, 0.3271], ["Si", 0.6667, 0.3333, 0.3271], ["Si", 0.8333, 0.6667, 0.3271], ["Si", 0.8333, 0.1667, 0.3271], ["C", 0.1667, 0.6667, 0.3152], ["C", 0.3333, 0.0, 0.3152], ["C", 0.1667, 0.1667, 0.3152], ["C", 0.3333, 0.5, 0.3152], ["C", 0.5, 0.8333, 0.3152], ["C", 0.5, 0.3333, 0.3152], ["C", 0.6667, 0.6667, 0.3152], ["C", 0.8333, 0.0, 0.3152], ["C", 0.6667, 0.1667, 0.3152], ["C", 0.8333, 0.5, 0.3152], ["C", 0.0, 0.8333, 0.3152], ["C", 0.0, 0.3333, 0.3152], ["H", 0.1667, 0.6667, 0.295], ["H", 0.3333, 0.0, 0.295], ["H", 0.1667, 0.1667, 0.295], ["H", 0.3333, 0.5, 0.295], ["H", 0.5, 0.8333, 0.295], ["H", 0.5, 0.3333, 0.295], ["H", 0.6667, 0.6667, 0.295], ["H", 0.8333, 0.0, 0.295], ["H", 0.6667, 0.1667, 0.295], ["H", 0.8333, 0.5, 0.295], ["H", 0.0, 0.8333, 0.295], ["H", 0.0, 0.3333, 0.295], ["Si", 0.9996, 0.5045, 0.0086], ["Si", 0.1699, 0.8379, 0.9982], ["Si", 0.0025, 0.0027, 0.0085], ["Si", 0.1592, 0.3272, 0.9987], ["Si", 0.3291, 0.6612, 0.9971], ["Si", 0.3355, 0.1673, 0.9978], ["Si", 0.501, 0.5007, 0.9971], ["Si", 0.6659, 0.8331, 0.9969], ["Si", 0.4998, 0.0013, 0.9983], ["Si", 0.6767, 0.3374, 0.9979], ["Si", 0.8312, 0.6717, 0.9978], ["Si", 0.8311, 0.1683, 0.006], ["C", 0.1683, 0.6701, 0.0118], ["C", 0.3338, 0.0011, 0.0113], ["C", 0.1692, 0.1691, 0.0125], ["C", 0.3294, 0.4954, 0.0103], ["C", 0.4984, 0.8315, 0.0099], ["C", 0.5048, 0.3342, 0.0099], ["C", 0.6664, 0.6687, 0.0109], ["C", 0.833, 0.0017, 0.0121], ["C", 0.6661, 0.1674, 0.0122], ["C", 0.8339, 0.5065, 0.0123], ["C", 0.0003, 0.8342, 0.0116], ["C", 0.9986, 0.3353, 0.0129], ["Si", 0.1686, 0.6688, 0.0479], ["Si", 0.3335, 0.0001, 0.0466], ["Si", 0.1694, 0.1681, 0.0481], ["Si", 0.3336, 0.4994, 0.0462], ["Si", 0.4989, 0.8313, 0.046], ["Si", 0.5011, 0.3332, 0.046], ["Si", 0.6655, 0.6664, 0.0463], ["Si", 0.8314, 0.9991, 0.0487], ["Si", 0.6653, 0.1664, 0.0478], ["Si", 0.8316, 0.5013, 0.048], ["Si", 0.0003, 0.8328, 0.0478], ["Si", 0.0003, 0.3337, 0.0491], ["C", 0.1667, 0.5, 0.0593], ["C", 0.3333, 0.8333, 0.0593], ["C", 0.1667, 1.0, 0.0593], ["C", 0.3333, 0.3333, 0.0593], ["C", 0.5, 0.6667, 0.0593], ["C", 0.5, 0.1667, 0.0593], ["C", 0.6667, 0.5, 0.0593], ["C", 0.8333, 0.8333, 0.0593], ["C", 0.6667, 1.0, 0.0593], ["C", 0.8333, 0.3333, 0.0593], ["C", 0.0, 0.6667, 0.0593], ["C", 0.0, 0.1667, 0.0593], ["Si", 0.1667, 0.5, 0.095], ["Si", 0.3333, 0.8333, 0.095], ["Si", 0.1667, 1.0, 0.095], ["Si", 0.3333, 0.3333, 0.095], ["Si", 0.5, 0.6667, 0.095], ["Si", 0.5, 0.1667, 0.095], ["Si", 0.6667, 0.5, 0.095], ["Si", 0.8333, 0.8333, 0.095], ["Si", 0.6667, 1.0, 0.095], ["Si", 0.8333, 0.3333, 0.095], ["Si", 0.0, 0.6667, 0.095], ["Si", 0.0, 0.1667, 0.095], ["C", 0.1667, 0.6667, 0.1069], ["C", 0.3333, 0.0, 0.1069], ["C", 0.1667, 0.1667, 0.1069], ["C", 0.3333, 0.5, 0.1069], ["C", 0.5, 0.8333, 0.1069], ["C", 0.5, 0.3333, 0.1069], ["C", 0.6667, 0.6667, 0.1069], ["C", 0.8333, 0.0, 0.1069], ["C", 0.6667, 0.1667, 0.1069], ["C", 0.8333, 0.5, 0.1069], ["C", 0.0, 0.8333, 0.1069], ["C", 0.0, 0.3333, 0.1069], ["Si", 0.1667, 0.6667, 0.1426], ["Si", 0.3333, 0.0, 0.1426], ["Si", 0.1667, 0.1667, 0.1426], ["Si", 0.3333, 0.5, 0.1426], ["Si", 0.5, 0.8333, 0.1426], ["Si", 0.5, 0.3333, 0.1426], ["Si", 0.6667, 0.6667, 0.1426], ["Si", 0.8333, 0.0, 0.1426], ["Si", 0.6667, 0.1667, 0.1426], ["Si", 0.8333, 0.5, 0.1426], ["Si", 0.0, 0.8333, 0.1426], ["Si", 0.0, 0.3333, 0.1426], ["C", 1.0, 0.5, 0.1543], ["C", 0.1667, 0.8333, 0.1543], ["C", 0.0, 0.0, 0.1543], ["C", 0.1667, 0.3333, 0.1543], ["C", 0.3333, 0.6667, 0.1543], ["C", 0.3333, 0.1667, 0.1543], ["C", 0.5, 0.5, 0.1543], ["C", 0.6667, 0.8333, 0.1543], ["C", 0.5, 1.0, 0.1543], ["C", 0.6667, 0.3333, 0.1543], ["C", 0.8333, 0.6667, 0.1543], ["C", 0.8333, 0.1667, 0.1543], ["Si", 1.0, 0.5, 0.1901], ["Si", 0.1667, 0.8333, 0.1901], ["Si", 0.0, 0.0, 0.1901], ["Si", 0.1667, 0.3333, 0.1901], ["Si", 0.3333, 0.6667, 0.1901], ["Si", 0.3333, 0.1667, 0.1901], ["Si", 0.5, 0.5, 0.1901], ["Si", 0.6667, 0.8333, 0.1901], ["Si", 0.5, 1.0, 0.1901], ["Si", 0.6667, 0.3333, 0.1901], ["Si", 0.8333, 0.6667, 0.1901], ["Si", 0.8333, 0.1667, 0.1901], ["C", 0.1667, 0.6667, 0.202], ["C", 0.3333, 0.0, 0.202], ["C", 0.1667, 0.1667, 0.202], ["C", 0.3333, 0.5, 0.202], ["C", 0.5, 0.8333, 0.202], ["C", 0.5, 0.3333, 0.202], ["C", 0.6667, 0.6667, 0.202], ["C", 0.8333, 0.0, 0.202], ["C", 0.6667, 0.1667, 0.202], ["C", 0.8333, 0.5, 0.202], ["C", 0.0, 0.8333, 0.202], ["C", 0.0, 0.3333, 0.202], ["H", 0.1667, 0.6667, 0.2222], ["H", 0.3333, 0.0, 0.2222], ["H", 0.1667, 0.1667, 0.2222], ["H", 0.3333, 0.5, 0.2222], ["H", 0.5, 0.8333, 0.2222], ["H", 0.5, 0.3333, 0.2222], ["H", 0.6667, 0.6667, 0.2222], ["H", 0.8333, 0.0, 0.2222], ["H", 0.6667, 0.1667, 0.2222], ["H", 0.8333, 0.5, 0.2222], ["H", 0.0, 0.8333, 0.2222], ["H", 0.0, 0.3333, 0.2222], ["Ti", 0.4465, 0.1159, 0.6956], ["O", 0.0225, 0.5572, 0.6101], ["O", 0.6418, 0.1537, 0.8976], ["Ba", 0.9899, 0.5602, 0.949], ["Ba", 0.7915, 0.5295, 0.5822], ["Ba", 0.6771, 0.8691, 0.5656], ["Ti", 0.4096, 0.2413, 0.7499], ["O", 0.966, 0.9854, 0.5472], ["O", 0.5188, 0.2764, 0.838], ["O", 0.1291, 0.1909, 0.9082], ["O", 0.0621, 0.5457, 0.9055], ["O", 0.2708, 0.0571, 0.7586], ["O", 0.1832, 0.5437, 0.72], ["O", 0.9797, 0.8769, 0.9045], ["O", 0.8257, 0.1022, 0.6571], ["O", 0.2946, 0.036, 0.9095], ["Ba", 0.3669, 0.478, 0.58], ["Ba", 0.5337, 0.2481, 0.933], ["O", 0.7291, 0.3529, 0.9693], ["O", 0.2963, 0.6467, 0.9674], ["O", 0.8789, 0.7487, 0.7644], ["Ba", 0.7741, 0.4876, 0.7421], ["O", 0.8482, 0.6801, 0.9677], ["Ba", 0.7817, 0.1252, 0.7043], ["O", 0.3922, 0.4713, 0.6611], ["Ba", 0.9773, 0.7353, 0.8609], ["Ba", 0.12, 0.0603, 0.5828], ["O", 0.2642, 0.0671, 0.6851], ["Ba", 0.2263, 0.7443, 0.5817], ["O", 0.6793, 0.3357, 0.5484], ["Ba", 0.6069, 0.6695, 0.6385], ["O", 0.3176, 0.1521, 0.5489], ["Ti", 0.1451, 0.0442, 0.8942], ["O", 0.5043, 0.5084, 0.9672], ["Ba", 0.162, 0.5708, 0.8193], ["Ba", 0.8967, 0.2885, 0.8816], ["O", 0.0792, 0.5877, 0.668], ["O", 0.8682, 0.3952, 0.7049], ["Ba", 0.2893, 0.4297, 0.9349], ["O", 0.6998, 0.8604, 0.9676], ["O", 0.3854, 0.6712, 0.905], ["Ba", 0.2574, 0.3571, 0.7029], ["O", 0.4852, 0.9727, 0.5485], ["Ba", 0.4822, 0.5314, 0.7885], ["Ba", 0.5724, 0.0025, 0.6327], ["Ba", 0.8086, 0.3976, 0.6477], ["O", 0.0281, 0.7044, 0.715], ["O", 0.7134, 0.2391, 0.6108], ["Ba", 0.5078, 0.1608, 0.5792], ["O", 0.5331, 0.5224, 0.5479], ["O", 0.288, 0.986, 0.6119], ["O", 0.3103, 0.1632, 0.9682], ["O", 0.0605, 0.7986, 0.8132], ["Ba", 0.4443, 0.0427, 0.867], ["O", 0.0057, 0.1659, 0.7255], ["O", 0.158, 0.8281, 0.9681], ["O", 0.8425, 0.6961, 0.548], ["O", 0.3277, 0.6495, 0.7811], ["Ba", 0.0508, 0.0033, 0.9491], ["O", 0.0934, 0.2118, 0.6216], ["Ti", 0.2273, 0.6167, 0.8849], ["O", 0.2343, 0.3419, 0.8046], ["Ba", 0.284, 0.7867, 0.7485], ["Ba", 0.3795, 0.8667, 0.9342], ["O", 0.4724, 0.9791, 0.7097], ["O", 0.5471, 0.3215, 0.7723], ["Ti", 0.7, 0.4406, 0.8364], ["Ba", 0.9394, 0.2996, 0.5821], ["Ti", 0.9253, 0.6751, 0.7913], ["O", 0.3566, 0.6685, 0.5492], ["O", 0.9857, 0.556, 0.7777], ["Ba", 0.3794, 0.2509, 0.6407], ["Ba", 0.1303, 0.8453, 0.6524], ["O", 0.8629, 0.4367, 0.8462], ["Ti", 0.0459, 0.5589, 0.702], ["O", 0.8015, 0.1289, 0.5478], ["O", 0.1024, 0.2858, 0.9703], ["Ti", 0.9194, 0.0538, 0.6337], ["Ba", 0.6707, 0.6856, 0.9294], ["O", 0.5565, 0.1812, 0.6668], ["O", 0.1867, 0.0573, 0.8609], ["O", 0.748, 0.5558, 0.8071], ["Ba", 0.1102, 0.3695, 0.7633], ["O", 0.5145, 0.0271, 0.9689], ["O", 0.0095, 0.5191, 0.5501], ["Ba", 0.0406, 0.948, 0.7314], ["O", 0.1581, 0.3207, 0.5504], ["O", 0.1952, 0.4679, 0.8653], ["Ba", 0.2521, 0.1203, 0.811], ["O", 0.3434, 0.369, 0.7482], ["O", 0.2406, 0.7556, 0.8636], ["Ba", 0.4059, 0.4034, 0.8691], ["O", 0.9294, 0.8951, 0.6427], ["O", 0.7947, 0.9864, 0.607], ["O", 0.6854, 0.5596, 0.8581], ["O", 0.503, 0.2704, 0.7185], ["O", 0.5071, 0.445, 0.9122], ["Ba", 0.1994, 0.5029, 0.6375], ["O", 0.5667, 0.4638, 0.6126], ["O", 0.4221, 0.708, 0.6113]]}, "definitions": "The barrier for holes is the channel's valence edge less the insulator's, and that for electrons is the insulator's conduction edge less the channel's. By our own rule, the glass's valence edge passes over one filled level for every 20 anions, which in oxides usually puts it 0.2 to 0.7 eV under the highest, and with nitrogen can put it further. Its conduction edge passes over up to as many empty levels that are spread over fewer than ten atoms.", "run_times": ["r²SCAN and HSE06 on the channel's crystal (8 atoms): 8 s on 16 vCPUs (Intel Xeon).", "melt, quench and vibrations of the glass with PET-MAD, 6 runs (88 atoms): 567 to 1,671 s each on 4 vCPUs (AMD EPYC, Intel Xeon).", "r²SCAN relaxation of the glass in the DFT code, 6 runs (88 atoms): 471 to 1,022 s each on 16 vCPUs (Intel Xeon).", "levels of the glass in the DFT code, once with HSE06 and twice with dielectric-dependent PBE0, 6 runs (88 atoms): 453 to 738 s each on 16 vCPUs (Intel Xeon).", "melt and quench of the insulator on the channel with PET-MAD, 10 runs (268 atoms): 970 to 1,612 s each on 16 vCPUs (AMD EPYC).", "r²SCAN relaxation of the stack in the DFT code, 10 runs (364 atoms): 248 to 932 s each on 16 vCPUs (AMD EPYC, Intel Xeon)."]}